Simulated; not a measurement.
{"formula": "BaCu4S3", "space_group": "Cmcm", "property": "band gap", "method": {"name": "HSE06, without phonons or spin–orbit coupling, but for the values that name the coupling", "program": "dft", "known_error": "In our tests on 80 compounds of Cu or Ag, HSE06 missed the measured gap by 0.35 eV on average, and was usually too narrow."}, "notes": ["Coordinates of k are in the reciprocal axes of the conventional cell."], "structure": {"cell": {"a": 3.93, "b": 14.471, "c": 10.102}, "sites": [["Ba", "4c", 0, 0.2544, 0.25], ["Cu", "8f", 0, 0.092, 0.522], ["Cu", "8f", 0, 0.5026, 0.1267], ["S", "4c", 0, 0.9423, 0.25], ["S", "8f", 0, 0.3504, 0.5512]], "relaxed_in": "r²SCAN", "starting_structure": "a measured one from the Crystallography Open Database"}, "values": {"band_gap_eV": 0.88, "gap_type": "indirect", "valence_top_at": "Γ", "conduction_bottom_at": "zone-boundary point k = (0, 1, 0)", "least_direct_gap_eV": 1.19, "least_direct_gap_at": "zone-boundary point k = (0, 1, 0)", "band_gap_with_spin_orbit_eV": 0.88}, "ground_state": {"method": "r²SCAN", "program": "dft", "energy_above_hull_meV_per_atom": 9, "band_gap_eV": 0.19, "magnetic_order": "none"}, "notes_on_the_results": {"notes": ["Spin–orbit coupling doesn't change the gap in r²SCAN on this structure, and so is taken not to change HSE06's."]}, "run_times": {"this_property": ["HSE06 single point with band energies (16 atoms, 81 k-points, bands at 1 k-point): 11 min on 16 vCPUs (AMD EPYC).", "HSE06 single point (16 atoms, 81 k-points): 2.2 min on 16 vCPUs (AMD EPYC).", "r²SCAN+SOC single point with band energies (16 atoms, 81 k-points, with a search for the band edges): 6.9 min on 16 vCPUs (AMD EPYC).", "Together these used 5.3 vCPU-hours.", "Of these, the runs added for a study of the band edges with spin–orbit coupling used 1.8 vCPU-hours."]}}